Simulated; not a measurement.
{"formula": "AgPt3O6", "space_group": "Cmmm", "property": "relaxed structure and formation energy", "method": {"name": "r²SCAN", "program": "our DFT code", "known_error": "On oxides and halides in our tests, it missed measured formation enthalpies by 0.07 eV per atom and volumes by 1% on average. Its competing phases and elements may have used any of our builds. Put on one zero, their energies agreed within 0.13 meV per atom in nine of ten, but about one magnetic run in fifty ended in another state."}, "notes": ["A learned potential took the relaxation's first steps, and DFT finished it. No distortion of lower symmetry was looked for, except any that an order of spins or orbitals brings, so the crystal may be unstable against one.", "The values with spin–orbit coupling rest on a further run, with no atom moved and the spins started along c. All the others leave it out. In our tests on six compounds, our DFT code and VASP differed by 0.01 eV per atom on average in the coupling's effect on the formation energy.", "The hull is built from a list of measured and predicted phases of these elements, in the same method. Most of those were relaxed by a learned potential and then loosely by DFT, which in a few left the potential's cell as it was.", "In our tests the cohesive energies of 22 transition metals missed by 0.4 eV per atom on average, and a compound carries its elements' errors in proportion.", "The states at the Fermi level are averaged over about 0.1 eV.", "A label such as Pt1 counts that element's sites, in the structure's order.", "The formation energy is relative to fcc Ag, fcc Pt and O₂ molecules.", "Our list of phases has no other structure of this formula, so none was compared.", "Without a U, r²SCAN can turn an insulating oxide or halide with moments into a metal.", "r²SCAN can give a metal moments that are too large, or that the real one lacks, and can choose the wrong order."], "caution": "Some of these results are doubtful; see the notes after them.", "structure": {"cell": {"a": 7.252, "b": 10.349, "c": 3.114}, "sites": [["Ag", "2a", 0, 0, 0], ["Pt", "2b", 0.5, 0, 0], ["Pt", "4f", 0.25, 0.25, 0.5], ["O", "4j", 0, 0.1648, 0.5], ["O", "8p", 0.2018, 0.3698, 0]], "relaxed_in": "r²SCAN", "before_relaxation": {"source": "a calculated one from the Alexandria database", "space_group": "Cmmm", "cell": {"a": 7.334, "b": 10.455, "c": 3.181}, "sites": [["Ag", "2a", 0, 0, 0], ["Pt", "2b", 0.5, 0, 0], ["Pt", "4f", 0.25, 0.25, 0.5], ["O", "4j", 0, 0.1636, 0.5], ["O", "8p", 0.203, 0.3704, 0]]}}, "values": {"formation_energy_eV_per_atom": -0.58, "energy_above_hull_meV_per_atom": 0, "cohesive_energy_eV_per_atom": 4.28, "band_gap_eV": 0.0, "states_at_fermi_level_per_eV_per_atom": 0.23, "unenhanced_sommerfeld_coefficient_mJ_per_K2_per_mol_of_atoms": 0.54, "density_g_per_cm3": 11.21, "volume_Å3_per_atom": 11.69, "magnetic_order": "ferromagnetic", "kind_of_order_is_decided_in_this_method": false, "net_moment_μB_per_formula_unit": 0.6, "formation_energy_with_spin_orbit_eV_per_atom": -0.594, "band_gap_with_spin_orbit_eV": 0.0, "states_at_fermi_level_with_spin_orbit_per_eV_per_atom": 0.25, "dimensions_of_bonding": 3, "is_polar": false, "nearest_neighbours_Å": {"Pt–O": 1.99, "Ag–O": 2.31}, "neighbours": {"Ag": "8 O (4 at 2.31 and 4 at 2.55 Å) and 2 Ag at 3.11 Å", "Pt1": "4 O at 1.99 Å [PtO₄ square, angles 85 to 95°]", "Pt2": "6 O at 2.02 Å [PtO₆ octahedron, angles 79 to 101°]", "O1": "2 Pt at 2.02 Å (128° apart) and 2 Ag at 2.31 Å", "O2": "3 Pt (1 at 1.99 and 2 at 2.02 Å) and 1 Ag at 2.55 Å"}, "shortest_distances_of_other_pairs_Å": {"Pt–Pt": 3.11, "Ag–Pt": 3.52}, "lowest_mixture_of_other_formulas": [{"formula": "PtO2", "space_group": "Pnnm", "share_of_atoms": 0.9, "formation_energy_eV_per_atom": -0.625, "structure_is_from": "the Materials Project"}, {"formula": "Ag", "share_of_atoms": 0.1}], "energy_above_that_mixture_meV_per_atom": -18}, "notes_on_the_results": {"notes": ["Another state ties with parallel spins, which are shown by convention.", "Through its 8 O, Ag shares edges with 2 Ag and 10 Pt. Through its 4 O, Pt1 shares edges with 2 Ag, and corners with 8 Pt (Pt–O–Pt 123°). Through its 6 O, Pt2 shares edges with 4 Ag and 2 Pt, and corners with 6 Pt (Pt–O–Pt 123 to 128°).", "The relaxed crystal is itself among the listed phases, one from Alexandria.", "The magnetic order is undecided, since the lowest states are too close to rank with confidence.", "Its electrons could fill whole bands, but these overlap the next by at least 0.79 eV."]}, "run_times": {"relaxation_and_ground_state": ["The learned potential PET-MAD, first guess at the structure, which DFT may not use (10 atoms): 15 s on 4 vCPUs (AMD EPYC).", "Our DFT code, r²SCAN single point, 13 runs: from 6 s (10 atoms, 150 k-points, light settings) to 24 s (20 atoms, 90 k-points, spin-polarised, light settings) on 4 vCPUs (AMD EPYC), summing to 2.6 min.", "Our DFT code, r²SCAN single point, 8 runs (spin-polarised): from 9 s (20 atoms, 75 k-points, light settings) to 7.2 min (40 atoms, 320 k-points) on 16 vCPUs (AMD EPYC), summing to 11 min.", "Our DFT code, r²SCAN relaxation, 5 runs (spin-polarised): from 14 s (10 atoms, 300 k-points, 5 steps) to 5.5 min (40 atoms, 320 k-points, 4 steps) on 16 vCPUs (AMD EPYC), summing to 8.8 min.", "Our DFT code, r²SCAN single point with band energies (10 atoms, 1,280 k-points, bands at 322 k-points, spin-polarised): 33 s on 16 vCPUs (AMD EPYC).", "Our DFT code, r²SCAN single point with density of states (10 atoms, 150 k-points, 1,200-point k-mesh for the density of states, spin-polarised): 17 s on 16 vCPUs (AMD EPYC).", "Our DFT code, r²SCAN+SOC single point with density of states (10 atoms, 150 k-points, 1,200-point k-mesh for the density of states): 40 s on 16 vCPUs (AMD EPYC).", "Together these used 5.7 vCPU-hours."]}}